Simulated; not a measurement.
{"formula": "CaMgAu2Zn2", "space_group": "P-3m1", "property": "Bader charges", "method": {"name": "r²SCAN, with Bader's analysis of the density", "program": "our DFT code", "known_error": "In our tests on over 100 crystals, our DFT code's and VASP's mean charges of an element differed by 0.01 e in the median, and by about 0.3 e at most, in perchlorates, where our DFT code's match a calculation with all the electrons."}, "notes": ["A Bader charge is not an oxidation state: in a salt it's usually smaller, and in an alloy it also counts how the atoms share the space.", "Our own script averages the atoms' charges, and gives any maximum of the density on a bond between two like atoms of a non-metal or metalloid to those atoms.", "Electrons between the atoms, as in an electride, count as an atom's unless the density has a maximum there.", "The values leave out spin–orbit coupling."], "structure": {"cell": {"a": 4.468, "c": 6.772}, "sites": [["Ca", "1a", 0, 0, 0], ["Mg", "1b", 0, 0, 0.5], ["Au", "2d", "1/3", "2/3", 0.2881], ["Zn", "2d", "1/3", "2/3", 0.7025]], "relaxed_in": "r²SCAN", "starting_structure": "a calculated one from the Alexandria database"}, "values": {"mean_charges_e": {"Ca": 1.45, "Mg": 1.59, "Au": -1.52, "Zn": 0.0}, "mean_basin_volumes_Å3": {"Ca": 14.2, "Mg": 6.2, "Au": 30.8, "Zn": 17.6}}, "ground_state": {"method": "r²SCAN", "program": "our DFT code", "energy_above_hull_meV_per_atom": 0, "magnetic_order": "none"}, "run_times": {"this_property": ["Our DFT code, r²SCAN single point with Bader charges (6 atoms, 972 k-points): 19 s on 4 vCPUs (AMD EPYC)."]}}